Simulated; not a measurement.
{"formula": "KEuPSe4", "space_group": "P2_1/m", "property": "magnetic ordering temperature, exchange couplings and magnons", "method": {"name": "r²SCAN+U (U = 5.4 eV on Eu) linear response, with a classical Monte Carlo", "program": "The DFT code and UppASD 6.0.2", "known_error": "It gave 0.5 to 2.9 times the measured one, and came within a quarter for none."}, "notes": ["These values belong to the calculated collinear order, which may well not be the real one, and another order would have others.", "The spins are turned slightly, with all the electrons free to relax, and the energy is mapped on E = −Σ J e·e over pairs of unit vectors, so a positive J favours parallel spins.", "The model leaves out anisotropy, which can hold a collinear order against a small gain.", "The Curie–Weiss temperature is much rougher than an ordering temperature, and can have the wrong sign where couplings compete.", "A coupling's neighbours are the number of such pairs that an atom of its first site has, on average.", "With the same couplings, quantum spins S would have mean-field and Curie–Weiss temperatures (S + 1)/S times as large as these classical ones.", "The model leaves out the spins' dipolar energy, which matters where they order at a few kelvin.", "With a U the couplings and magnons may still be too strong. Classical spins order too low, which can hide that in the temperature.", "The remaining notes are on the crystal's structure and ground state.", "r²SCAN can make the volume of a compound of divalent Eu 5% too small.", "r²SCAN puts europium's filled 4f states too high, so the real gap may be much wider than r²SCAN's.", "r²SCAN+rVV10 can choose the wrong magnetic order, or give one to a crystal that really has none."], "caution": "Some of these results are doubtful; see the notes after them.", "structure": {"cell": {"a": 6.797, "b": 6.902, "c": 8.912, "beta": 107.77}, "sites": [["K", "2e", 0.2266, 0.25, 0.4308], ["Eu", "2e", 0.2715, 0.25, 0.9512], ["P", "2e", 0.702, 0.25, 0.8044], ["Se", "2e", 0.8787, 0.25, 0.0586], ["Se", "2e", 0.9021, 0.25, 0.6514], ["Se", "4f", 0.4938, 0.5042, 0.7583]], "relaxed_in": "r²SCAN+rVV10", "starting_structure": "a measured one from the Crystallography Open Database"}, "values": {"neel_temperature_K": null, "mean_field_temperature_K": null, "curie_weiss_temperature_K": 1.3, "model_keeps_the_order": false, "magnon_bandwidth_meV": null, "mean_spins_with_what_they_induce_μB": {"Eu": 7.0}, "chief_couplings": [{"pair": "Eu–Eu", "distance_Å": 4.55, "neighbours": 2, "spins": "half opposed", "J_meV": 0.15}, {"pair": "Eu–Eu", "distance_Å": 5.31, "neighbours": 2, "spins": "half opposed", "J_meV": 0.03}, {"pair": "Eu–Eu", "distance_Å": 6.8, "neighbours": 2, "spins": "parallel", "J_meV": 0.05}, {"pair": "Eu–Eu", "distance_Å": 6.9, "neighbours": 2, "spins": "opposed", "J_meV": -0.05}]}, "ground_state": {"method": "r²SCAN+rVV10", "program": "dft", "energy_above_hull_meV_per_atom": 13, "magnetic_order": "antiferromagnetic", "kind_of_order_is_decided_in_this_method": false}, "notes_on_the_results": {"notes": ["Europium's couplings are weak, so they can be sensitive to the PAW data, to the U, and to the orbitals on which that acts, which here are orthogonalised pseudo-atomic ones.", "In this calculation it is an insulator.", "All of one atom's couplings add up to: Eu +0.21 meV. In such a sum each counts as positive where it favours this order. The model fades them out between 7 and 14 Å, and each sum is of the faded ones, though the chief couplings are given whole. In the model, parallel spins lie 0.07 meV per spin below this order, with the structure held.", "Cooled in UppASD, the model ends in a spiral or canted state, 0.07 meV per spin below this order. That gain is 41.1% of the cooled state's energy. In that state the Eu–Eu pairs at 4.55 Å that are opposed in this order have a mean cosine of +0.83, and the Eu–Eu pairs at 6.90 Å that are opposed in this order have a mean cosine of +0.37.", "In a classical Monte Carlo (UppASD) the cooled state orders at 0.38 K, against 1.4 K in mean field. Since that state isn't the collinear order that was calculated, neither of its temperatures is given as a value. Couplings from small turns may not hold so far from the calculated order, so they suggest only that turning some spins would lower it. In one direction its order has next to no stiffness, since its layers or chains are hardly coupled or since couplings cancel, and a lone layer or chain of such spins never quite orders. So the Monte Carlo's figure is only an estimate: the temperature at which the order spreads across the finite sample that was simulated, or across one of its layers. Whether and where the real crystal orders would depend on its anisotropy and on quantum fluctuations, which are left out.", "The response is on a k-mesh of 36 points, with a smearing of 0.05 eV.", "The remaining notes are on the crystal's structure and ground state.", "The magnetic order is undecided, since the lowest states are too close to rank with confidence."]}, "run_times": {"this_property": ["r²SCAN+U single point (28 atoms, 24 k-points, spin-polarised, light settings): 18 s on 16 vCPUs (AMD EPYC).", "r²SCAN+U single point with exchange couplings (28 atoms, 36 k-points, spin-polarised): 16 min on 16 vCPUs (Intel Xeon).", "UppASD, classical Heisenberg Monte Carlo temperature scan with the model's ground state (4 spins and 112 couplings per cell, supercells of some thousands of spins): 2.4 min on 2 vCPUs (AMD EPYC).", "Together these used 4.4 vCPU-hours."]}}